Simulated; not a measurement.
{"formula": "CuIn", "space_group": "P6/mmm", "property": "electric field gradients and quadrupole couplings", "method": {"name": "r²SCAN", "program": "dft", "known_error": "In our tests on 74 crystals, 83 quadrupole couplings of various elements lay typically 10% from the measured ones, and within 25% four times in five, though small ones can be far off."}, "notes": ["The gradients are for atoms at rest. Vzz is the tensor's principal value of largest size. A coupling is the size of eQVzz/h, for the isotope's tabulated quadrupole moment Q (Stone, IAEA, INDC(NDS)-0833, 2021). A site's number counts its element's sites in the structure's order.", "Spin–orbit coupling is left out, which can move the gradients at and beside In. In our tests it moved some heavy elements' by next to nothing, and Bi's in Bi₂Se₃ by over half."], "caution": "Some of these results are doubtful; see the notes after them.", "values": {"sites": {"Cu": {"Vzz_1e21_V_per_m2": -2.19, "asymmetry": 0.55, "Vzz_axis": "at right angles to c", "isotope": "63Cu", "quadrupole_coupling_size_MHz": 11.7, "highest_NQR_line_MHz": 6.11}, "In1": {"Vzz_1e21_V_per_m2": 32.3, "asymmetry": 0.0, "isotope": "115In", "quadrupole_coupling_size_MHz": 603, "highest_NQR_line_MHz": 101}, "In2": {"Vzz_1e21_V_per_m2": -11.0, "asymmetry": 0.0, "isotope": "115In", "quadrupole_coupling_size_MHz": 205, "highest_NQR_line_MHz": 34.2}}}, "structure": {"cell": {"a": 5.317, "c": 4.5}, "sites": [["Cu", "3f", 0.5, 0, 0], ["In", "1a", 0, 0, 0], ["In", "2d", "1/3", "2/3", 0.5]], "relaxed_in": "r²SCAN", "starting_structure": "a calculated one from the Alexandria database"}, "ground_state": {"method": "r²SCAN", "program": "dft", "energy_above_hull_meV_per_atom": 0, "magnetic_order": "none"}, "notes_on_the_results": {"notes": ["By Löwdin's projections, Cu's d orbitals hold 9.74 electrons, and dxy + dx²−y² − (dxz + dyz)/2 − dz² is −0.02, with z along the axis of Vzz. These counts move charge from anions to cations, so they compare only between sites with like neighbours, and to about 0.03 electron. A positive imbalance makes Vzz more positive, but uneven p orbitals, which aren't counted, often outweigh it.", "At In1 and In2, a coarser mesh of k-points may change the gradient by up to a quarter, or by 0.04 × 10²¹ V/m² where it is small.", "The remaining notes are on the crystal's structure and ground state.", "Learned potentials relaxed some other structures of this formula and put them higher, and DFT didn't calculate them, so one may still be lower."]}, "run_times": {"this_property": ["r²SCAN single point with electric field gradients (6 atoms, 4,608 k-points): 14 s on 16 vCPUs (AMD EPYC).", "r²SCAN single point with electric field gradients (6 atoms, 2,016 k-points): 14 s on 4 vCPUs (AMD EPYC).", "r²SCAN single point (6 atoms, 1,100 k-points): 16 s on 4 vCPUs (AMD EPYC).", "Together these used 5.7 vCPU-minutes."]}}